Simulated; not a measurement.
{"formula": "KTl3Ce2Se6", "space_group": "C2/m", "property": "electric field gradients and quadrupole couplings", "method": {"name": "r²SCAN+rVV10", "program": "dft", "known_error": "In our tests on 74 crystals, 83 quadrupole couplings of various elements lay typically 10% from the measured ones, and within 25% four times in five, though small ones can be far off."}, "notes": ["The gradients are for atoms at rest. Vzz is the tensor's principal value of largest size. A coupling is the size of eQVzz/h, for the isotope's tabulated quadrupole moment Q (Stone, IAEA, INDC(NDS)-0833, 2021). A site's number counts its element's sites in the structure's order.", "Spin–orbit coupling is left out, which can move the gradients at and beside Tl and Ce. In our tests it moved some heavy elements' by next to nothing, and Bi's in Bi₂Se₃ by over half.", "We haven't compared a gradient at Tl1 and Tl2 with measurement, so the known error doesn't cover it.", "The remaining notes are on the crystal's structure and ground state.", "r²SCAN leaves the 4f electron of trivalent Ce at the Fermi level, which can make an insulator a metal. A partly filled 4f shell has several states in r²SCAN, and a calculation can end in one that is up to 0.1 eV per atom above the lowest.", "The ground state's two gaps alone don't show whether spin–orbit coupling has inverted the bands.", "With spin–orbit coupling a gap in r²SCAN+rVV10 is usually too narrow, unless the bands are inverted, so it needn't be nearer the real one than the gap without."], "caution": "Some of these results are doubtful; see the notes after them.", "values": {"sites": {"K": {"Vzz_1e21_V_per_m2": 1.83, "asymmetry": 0.69, "Vzz_axis": "at 78° to its shortest bond (to Se)", "isotope": "39K", "quadrupole_coupling_size_MHz": 2.67, "highest_NQR_line_MHz": 1.44}, "Tl1": {"Vzz_1e21_V_per_m2": 18.9, "asymmetry": 0.2}, "Tl2": {"Vzz_1e21_V_per_m2": -9.54, "asymmetry": 0.55}, "Ce": {"Vzz_1e21_V_per_m2": null}, "Se1": {"Vzz_1e21_V_per_m2": 1.98, "asymmetry": 0.98}, "Se2": {"Vzz_1e21_V_per_m2": 4.06, "asymmetry": 0.39}, "Se3": {"Vzz_1e21_V_per_m2": 4.4, "asymmetry": 0.96}}}, "structure": {"cell": {"a": 19.525, "b": 4.299, "c": 9.052, "beta": 105.04}, "sites": [["K", "2a", 0, 0, 0], ["Tl", "2c", 0, 0, 0.5], ["Tl", "4i", 0.3446, 0, 0.1736], ["Ce", "4i", 0.3309, 0, 0.6727], ["Se", "4i", 0.1775, 0, 0.1205], ["Se", "4i", 0.1762, 0, 0.5535], ["Se", "4i", 0.4731, 0, 0.7317]], "relaxed_in": "r²SCAN+rVV10", "starting_structure": "a calculated one from the Alexandria database"}, "ground_state": {"method": "r²SCAN+rVV10", "program": "dft", "energy_above_hull_meV_per_atom": 55, "magnetic_order": "none"}, "notes_on_the_results": {"notes": ["In 10²¹ V/m², Vzz comes out as −7.89 (asymmetry 0.90) at Ce. That isn't given as a value, since the f shell may be partly filled, and this calculation can't be relied on for which of its orbitals are filled.", "Where the asymmetry is near 1, Vzz's sign and axis say little.", "The remaining notes are on the crystal's structure and ground state.", "In r²SCAN+rVV10, a gap as narrow as this crystal's is often half the real one, or less.", "Its Ce comes out tetravalent, with no moment, which is doubtful in a compound without N, O, F or Cl: in our tests Ce was trivalent in all 30 such compounds that had a gap and a measured structure, though most of their formulas ask for that. So the real crystal, if it exists, may have moments on Ce, and then a narrower gap or none, whatever the method's usual error."]}, "run_times": {"this_property": ["r²SCAN+rVV10 single point with electric field gradients (12 atoms, 108 k-points): 46 s on 16 vCPUs (Intel Xeon)."]}}